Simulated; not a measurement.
{"formula": "SiO2", "space_group": "C2/m", "property": "refractive index and optical absorption", "method": {"name": "r²SCAN by independent particles, moved to HSE06's gap, without excitons, local fields, phonons or spin–orbit coupling", "program": "dft", "known_error": "In our tests on 54 crystals with direct gaps over 1.2 eV, it missed the refractive index measured below the gap by 3% on average, while Abbe numbers were about a quarter too high, and absorption near the edge was often only half the measured."}, "notes": ["The onsets share the error of HSE06's gap. In our tests on 19 crystals other than halides to which it gave over 6 eV, HSE06 missed the measured gap, mostly an edge of absorption, by 0.65 eV on average, and was usually too narrow.", "The remaining notes are on the crystal's structure and ground state.", "A real form can lie above another if it is made at high pressure or temperature. DFT can also misrank two forms, as r²SCAN puts rutile above anatase, and hcp Co above bcc.", "The gap in r²SCAN is typically 20 to 30% too narrow, by our tests."], "caution": "The crystal's structure or ground state is in some doubt; see the notes after the results.", "structure": {"cell": {"a": 18.711, "b": 13.549, "c": 7.631, "beta": 101.29}, "sites": [["Si", "8j", 0.0147, 0.1123, 0.8006], ["Si", "8j", 0.1449, 0.1151, 0.3991], ["Si", "8j", 0.1625, 0.2044, 0.7686], ["Si", "8j", 0.246, 0.114, 0.1211], ["O", "4g", 0, 0.1232, 0], ["O", "4i", 0.0401, 0, 0.7704], ["O", "4i", 0.1576, 0, 0.4491], ["O", "4i", 0.2695, 0, 0.1503], ["O", "8j", 0.0589, 0.1379, 0.3404], ["O", "8j", 0.0774, 0.1877, 0.7714], ["O", "8j", 0.1778, 0.1803, 0.5722], ["O", "8j", 0.1827, 0.3184, 0.8162], ["O", "8j", 0.185, 0.1423, 0.2366], ["O", "8j", 0.2123, 0.1328, 0.9125]], "relaxed_in": "r²SCAN", "starting_structure": "a measured one from the Crystallography Open Database"}, "values": {"refractive_index_at_long_wavelengths": 1.36, "electronic_permittivity": 1.84, "refractive_index_at_589_nm": 1.36, "birefringence_at_long_wavelengths": 0.001, "birefringence_at_589_nm": 0.001, "abbe_number": 87, "onset_of_direct_absorption_at_1_per_μm_eV": 9.13, "onset_above_band_gap_eV": 1.49, "onset_of_direct_absorption_at_10_per_μm_eV": 9.49, "direct_absorption_at_589_nm_per_μm": 0, "efficiency_of_an_ideal_solar_cell_0.5_μm_thick_by_direct_absorption_percent": 0.0}, "measured": ["Measured on SiO2 (amorphous): electronic permittivity 2.13.", "Measured on SiO2 (phase not stated): electronic permittivity 2.37.", "Measured on SiO2 (amorphous): electronic permittivity 2.25.", "Measured on SiO2 (quartz, P3121): refractive index 1.542 (single crystal, at 589.3 nm).", "Measured on SiO2 (amorphous): refractive index 1.46 (glass).", "Measured on SiO2 (α-quartz, P3121): refractive index 1.5442 (at 589.2 nm).", "Measured on SiO2 (quartz (amethyst), P3121): size of the birefringence 0.009 (single crystal).", "Measured on SiO2 (phase not stated): size of the birefringence 0.009.", "Measured on SiO2 (quartz, P3121): size of the birefringence 0.009 (approximate value)."], "ground_state": {"method": "r²SCAN", "program": "dft", "energy_above_hull_meV_per_atom": 20, "magnetic_order": "none"}, "notes_on_the_results": {"notes": ["Every transition is moved up by 1.05 eV, which makes the least direct gap 7.65 eV, as in HSE06. That is also its band gap.", "The transition across r²SCAN's least direct gap, at Γ, is forbidden or nearly so: its Kane energy 2|p|²/m is under 0.01 eV. The first transition at that point whose mean Kane energy is 1 eV or more lies 1.61 eV higher.", "Direct absorption that is under 1 per μm, but can still matter in a thick piece, begins at the least direct gap of 7.65 eV.", "Some polarisation reaches 1 per μm at 8.98 eV, and at 9.21 eV all of them do, a spread of 0.23 eV. The first polarisation lies at 25° from c and the last at 7° from a, 83° apart.", "Up to 15 eV, the mean ε₂, smoothed by 0.1 eV, has a peak of 2.0 at 12.0 eV.", "The remaining notes are on the crystal's structure and ground state.", "The crystal lies 20 meV per atom above another structure of this formula, a measured one (COD 9005017) in space group P3_221."]}, "run_times": {"this_property": ["HSE06 single point with band energies (48 atoms, 9 k-points, bands at 5 k-points): 26 s on 32 vCPUs (AMD EPYC).", "r²SCAN single point with independent-particle optics (48 atoms, 24 k-points, 12-point k-mesh for the optics, 338 bands, k·p interpolation between the k-points): 56 s on 16 vCPUs (AMD EPYC).", "r²SCAN single point with independent-particle optics (48 atoms, 24 k-points, 1 k-point for the optics, 130 empty bands): 36 s on 16 vCPUs (AMD EPYC).", "Together these used 38 vCPU-minutes."]}}